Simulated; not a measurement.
{"formula": "CaRh6SiSb3", "space_group": "P-6m2", "property": "Mössbauer parameters", "of": {"nucleus": "121Sb"}, "method": {"name": "r²SCAN", "program": "dft", "known_error": "In our tests its isomer shifts missed 16 measured ones by 0.5 mm/s on average, and its quadrupole couplings missed 83 measured ones of various elements, three of them Sb's, by 10% in the median."}, "notes": ["The parameters are for atoms at rest. Velocities are for the γ ray of 37.13 keV. The coupling is eQVzz, for the ground level's tabulated quadrupole moment Q of −543 mb (Stone, IAEA, INDC(NDS)-0833, 2021).", "The isomer shift is against InSb, from the density at the nucleus by a straight line that is fitted to the measured shifts of 16 sites. In our tests that line put InSb itself at +0.47 mm/s, and not at zero. How well it ranks similar crystals hasn't been tested.", "Spin–orbit coupling is left out, which can move the gradients at and beside Sb. In our tests it moved some heavy elements' by next to nothing, and Bi's in Bi₂Se₃ by over half.", "Where the asymmetry is near 1, the signs and Vzz's axis say little."], "structure": {"cell": {"a": 7.466, "c": 3.887}, "sites": [["Ca", "1a", 0, 0, 0], ["Rh", "3j", 0.5256, 0.4744, 0], ["Rh", "3k", 0.21, 0.79, 0.5], ["Si", "1c", "1/3", "2/3", 0], ["Sb", "3k", 0.811, 0.189, 0.5]], "relaxed_in": "r²SCAN", "starting_structure": "a calculated one from the Open Quantum Materials Database"}, "values": {"sites": {"Sb": {"isomer_shift_mm_per_s": 1.87, "quadrupole_coupling_mm_per_s": -5.23, "Vzz_1e21_V_per_m2": 11.9, "asymmetry": 0.84, "Vzz_axis": "at right angles to c"}}}, "ground_state": {"method": "r²SCAN", "program": "dft", "energy_above_hull_meV_per_atom": 0, "magnetic_order": "none"}, "notes_on_the_results": {"notes": ["By Löwdin's projections, Sb's valence shell holds 1.51 s and 3.36 p electrons, of which the p orbital along the axis of Vzz holds 1.06 electrons, and the two across it 1.15 each on average. These counts move charge from anions to cations, so they compare only between sites with like neighbours, and to about 0.03 electron. In our tests an imbalance of under 0.2 electron followed the gradient poorly. In a few test crystals an s electron was worth about −19 mm/s of shift, and a p electron +1."]}, "run_times": {"this_property": ["r²SCAN single point with electric field gradients (11 atoms, 1,296 k-points): 18 s on 16 vCPUs (AMD EPYC).", "r²SCAN single point with electric field gradients (11 atoms, 637 k-points): 23 s on 4 vCPUs (AMD EPYC).", "r²SCAN single point (11 atoms, 637 k-points): 48 s on 4 vCPUs (AMD EPYC).", "Together these used 9.5 vCPU-minutes."]}}